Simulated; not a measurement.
{"formula": "BiInO3", "space_group": "Pnma", "property": "effective masses", "method": {"name": "r²SCAN without spin–orbit coupling or phonons, as the bare bands' conductivity masses, averaged over each edge's carriers at 300 K", "program": "The DFT code and BoltzTraP2 26.3.1"}, "notes": ["A carrier's mass is the harmonic mean over directions.", "The distance to the next band is the least at one k-point, among the states within 0.1 eV of the edge.", "Spin–orbit coupling on its heavy atoms can change the masses markedly.", "Coordinates of k are in the reciprocal axes of the conventional cell.", "The remaining notes are on the crystal's structure and ground state.", "A real form can lie above another if it is made at high pressure or temperature. DFT can also misrank two forms, as r²SCAN puts rutile above anatase, and hcp Co above bcc.", "With spin–orbit coupling a gap in r²SCAN is usually too narrow, so it needn't be nearer the real one than the gap without."], "caution": "Some of these results are doubtful; see the notes after them.", "structure": {"cell": {"a": 6.039, "b": 8.125, "c": 5.6}, "sites": [["Bi", "4c", 0.0409, 0.25, 0.4882], ["In", "4a", 0, 0, 0], ["O", "4c", 0.4548, 0.25, 0.6327], ["O", "8d", 0.1841, 0.5575, 0.67]], "relaxed_in": "r²SCAN", "starting_structure": "a calculated one from the Materials Project"}, "values": {"electron_mass_mₑ": 0.68, "electron_masses_by_direction_mₑ": {"along a": 0.5, "along b": 0.82, "along c": 0.85}, "electron_density_of_states_mass_mₑ": 1.1, "effective_density_of_conduction_states_at_300_K_per_cm3": 2.9e+19, "conduction_bottom_at": "near k = (0.27, 0, 0)", "distance_to_the_next_conduction_band_eV": 0.68, "hole_mass_mₑ": 3.4, "hole_masses_by_direction_mₑ": {"along a": 2.5, "along b": 3.6, "along c": 4.5}, "hole_density_of_states_mass_mₑ": 5.5, "effective_density_of_valence_states_at_300_K_per_cm3": 3.2e+20, "valence_top_at": "near k = (0, 0, 0.17)", "distance_to_the_next_valence_band_eV": 0.0}, "ground_state": {"method": "r²SCAN", "program": "dft", "energy_above_hull_meV_per_atom": 36, "magnetic_order": "none"}, "notes_on_the_results": {"notes": ["The remaining notes are on the crystal's structure and ground state.", "Another structure of this formula, one from the Materials Project in space group Pna2_1, lies 8 meV per atom below the crystal.", "Without spin–orbit coupling, a wide gap in r²SCAN of an oxide of Bi is typically within about 10% of the measured edge of absorption."], "on_the_method": {"known_error": "We have no test on bands as narrow as its holes', whose masses depend strongly on the functional, and whose real carriers often hop as small polarons."}}, "run_times": {"this_property": ["r²SCAN single point with band energies, 6 runs (20 atoms, 36 k-points): from 8 s (bands at 45 k-points) to 41 s (bands at 320 k-points) on 16 vCPUs, summing to 2.7 min.", "r²SCAN single point with band energies (20 atoms, 36 k-points, bands at 2 k-points): 9 s on 4 vCPUs (AMD EPYC).", "BoltzTraP2, band interpolation and Boltzmann transport (20 atoms, 6 bands, 622 irreducible k-points): 21 s on 4 vCPUs (Intel Xeon).", "Together these used 45 vCPU-minutes."]}}